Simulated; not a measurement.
{"formula": "Ni3S2", "space_group": "R32", "property": "relaxed structure and ground state", "method": {"name": "PBE", "program": "VASP 6.6.1", "in_general": "The crystal is relaxed with density functional theory in VASP, a plane-wave PAW code, using PBE, a GGA functional, with spin. DFT starts from a learned potential's guess (PET-MAD or PET-OMat) where that lies near the starting structure, and from the starting structure too where the guess goes far. A few collinear magnetic orders are tried wherever a moment survives, and the relaxation keeps the starting symmetry unless such an order lowers it. All this is at 0 K, for perfectly ordered crystals, without zero-point energy, spin–orbit coupling, a Hubbard U or long-range dispersion forces. VASP gives the energies, forces and stresses, and our own optimiser moves the atoms and the cell, with the stress corrected for the finite cutoff."}, "structure": {"cell": {"a": 5.73, "c": 7.125}, "sites": [["Ni", "9d", 0.7441, 0, 0], ["S", "6c", 0, 0, 0.2451]], "relaxed_in": "PBE", "starting_structure": "a measured one from the Crystallography Open Database", "before_relaxation": {"space_group": "R32", "cell": {"a": 5.746, "c": 7.135}, "sites": [["Ni", "9d", 0.747, 0, 0], ["S", "6c", 0, 0, 0.245]]}}, "values": {"volume_Å3_per_atom": 13.5, "density_g_per_cm3": 5.91, "formation_energy_eV_per_atom": -0.368, "band_gap_eV": 0.0, "magnetic_order": "none"}, "measured": ["Measured at an unlisted temperature: a = 5.746 Å and c = 7.135 Å (Fleet, American Mineralogist 62, 341, 1977; COD 9000564). The relaxed volume is 0.7% smaller. In the measured cell, the relaxed fractional coordinates put every atom within 0.02 Å of its measured place."], "notes_on_the_results": {"notes": ["Relaxed Ni₃S₂: space group R32, 5 atoms in the primitive cell, 13.50 Å³ per atom, 5.91 g/cm³", "Neighbours: Ni has 4 S (2 at 2.26 and 2 at 2.28 Å) and 4 Ni (2 at 2.50 and 2 at 2.54 Å). S has 6 Ni (3 at 2.26 and 3 at 2.28 Å).", "Formation energy: −0.368 eV per atom, from ferromagnetic fcc Ni (space group Fm-3m) and orthorhombic S₈ (space group Fddd).", "Magnetism: no moments. No lower state came from starting with parallel spins.", "Band gap (PBE): none, so it is a metal. The density of states at the Fermi level, averaged over about 0.1 eV, is 0.42 per eV per atom."]}, "run_times": {"this_calculation": ["The learned potential PET-OMat, first guess at the structure, which DFT may not use (5 atoms): 16 s on 4 vCPUs (Intel Xeon).", "VASP, PBE single point, 4 runs (5 atoms): from 10 s (500 k-points, light settings) to 28 s (500 k-points, spin-polarised, light settings) on 16 vCPUs, summing to 71 s.", "The learned potential PET-OMat, finite-difference Hessian to precondition DFT's relaxation, 2 runs (5 atoms): 9 to 10 s each on 4 vCPUs.", "VASP, PBE relaxation, 2 runs (5 atoms): 37 s (686 k-points, 2 steps) and 54 s (500 k-points, 3 steps) on 16 vCPUs.", "VASP, PBE single point with band energies (5 atoms, 686 k-points, bands at 182 k-points): 61 s on 16 vCPUs (AMD EPYC).", "Together these used 62 vCPU-minutes."]}}